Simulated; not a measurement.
{"formula": "La3CeNd2N6", "space_group": "C2/m", "property": "Bader charges", "method": {"name": "r²SCAN, with Bader's analysis of the density", "program": "our DFT code", "known_error": "In our tests on ten compounds of lanthanides with 4f in the core, our DFT code's charge on the lanthanide was 0.03 to 0.08 e higher than VASP's, and no other element's differed by more."}, "notes": ["A Bader charge is not an oxidation state: in a salt it's usually smaller, and in an alloy it also counts how the atoms share the space.", "Our own script averages the atoms' charges, and gives any maximum of the density on a bond between two like atoms of a non-metal or metalloid to those atoms.", "Electrons between the atoms, as in an electride, count as an atom's unless the density has a maximum there.", "The remaining notes are on the crystal's structure and ground state.", "Nd is calculated as trivalent, with its 4f electrons held in the core, so their moment and levels are left out. Its PAW file is pslibrary's, regenerated with an added f projector that was set by agreement with VASP.", "r²SCAN leaves the 4f electron of trivalent Ce at the Fermi level, which can make an insulator a metal. A partly filled 4f shell has several states in r²SCAN, and a calculation can end in one that is up to 0.1 eV per atom above the lowest."], "structure": {"cell": {"a": 6.356, "b": 11.006, "c": 6.382, "beta": 109.38}, "sites": [["La", "2a", 0, 0, 0], ["La", "4g", 0, 0.334, 0], ["Ce", "2d", 0, 0.5, 0.5], ["Nd", "4h", 0, 0.1667, 0.5], ["N", "4i", 0.2595, 0, 0.7397], ["N", "8j", 0.2386, 0.3403, 0.7373]], "relaxed_in": "r²SCAN", "starting_structure": "a calculated one from the Alexandria database"}, "values": {"mean_charges_e": {"La": 1.74, "Ce": 1.93, "Nd": 1.81, "N": -1.8}, "mean_basin_volumes_Å3": {"La": 19.9, "Ce": 17.4, "Nd": 18.1, "N": 16.2}}, "ground_state": {"method": "r²SCAN", "program": "our DFT code", "energy_above_hull_meV_per_atom": 1, "magnetic_order_without_the_4f_moments_of_Nd": "none"}, "notes_on_the_results": {"notes": ["The remaining notes are on the crystal's structure and ground state.", "The ground state's Fermi level lies about 0.8 eV above a gap of about 0.3 eV, with 1 electron between them for every 12 atoms."]}, "run_times": {"this_property": ["Our DFT code, r²SCAN single point with Bader charges (12 atoms, 8×8×8 k-mesh): 26 s on 16 vCPUs (Intel Xeon)."]}}